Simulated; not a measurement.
{"formula": "Sc3MgHf", "space_group": "P2_1/m", "property": "magnetic moments under pressure", "method": {"name": "r²SCAN, from cells of slightly less and more volume with the shape and atoms relaxed, at 0 K", "program": "dft", "known_error": "In our tests of r²SCAN on three strongly magnetic metals, the net moment's fall with pressure was within 12% of the measured one in two of them, but three times too small in YFe₂, and in 29 crystals whose d ln m/d ln V was 1 or more, another meta-GGA found no magnetic order in half, and typically differed by a factor of two in the rest."}, "notes": ["The values leave out spin–orbit coupling.", "The remaining notes are on the crystal's structure and ground state.", "r²SCAN can give a metal moments that are too large, or that the real one lacks, and can choose the wrong order."], "caution": "The crystal's structure or ground state is in some doubt; see the notes after the results.", "structure": {"cell": {"a": 5.684, "b": 5.168, "c": 8.53, "beta": 109.03}, "sites": [["Sc", "2e", 0.1486, 0.25, 0.1012], ["Sc", "2e", 0.3358, 0.25, 0.5039], ["Sc", "2e", 0.7404, 0.25, 0.2867], ["Mg", "2e", 0.9243, 0.25, 0.7017], ["Hf", "2e", 0.5195, 0.25, 0.9005]], "relaxed_in": "r²SCAN", "starting_structure": "a calculated one from the Alexandria database"}, "values": {"log_moment_slope_with_log_volume": 0.82, "hydrostatic_bulk_modulus_GPa": 60.3}, "ground_state": {"method": "r²SCAN", "program": "dft", "energy_above_hull_meV_per_atom": 63, "magnetic_order": "antiferromagnetic", "kind_of_order_is_decided_in_this_method": false}, "notes_on_the_results": {"notes": ["With 2% less and more volume (steps of 0.02 in ln V), and the shape and atoms relaxed, in the same magnetic order, the pressure changes by +1.25 and −1.17 GPa, which is a bulk modulus of 60.3 GPa. Each 1% of volume changes a by 0.30%, b by 0.37% and c by 0.33%, and the angles too.", "The integral of the spin density's size, which is 0.47 μB per atom, changes by −1.75% when squeezed and by +1.53% when stretched, so d ln m/d ln V is 0.82.", "The remaining notes are on the crystal's structure and ground state.", "The magnetic order is undecided, since the lowest states are too close to rank with confidence."]}, "run_times": {"this_property": ["r²SCAN relaxation in a fixed cell, 9 runs (20 atoms, 196 k-points, spin-polarised): from 2.4 min to 4.5 min (both of those: 3 steps) on 16 vCPUs (Intel Xeon), summing to 33 min."]}}